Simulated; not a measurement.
{"formula": "Mg2Fe7O12", "space_group": "C2/c", "property": "band gap", "method": {"name": "HSE06, without phonons or spin–orbit coupling", "program": "dft", "known_error": "In our tests on 44 magnetic insulators of 3d metals, HSE06 missed the measured gap, mostly an edge of absorption, by 0.7 eV on average, and was usually too wide."}, "notes": ["The least direct gap is taken within one spin.", "Coordinates of k are in the reciprocal axes of the conventional cell.", "The remaining notes are on the crystal's structure and ground state.", "r²SCAN+U can choose the wrong magnetic order, or give one to a crystal that really has none."], "values": {"band_gap_eV": 1.41, "gap_type": "indirect", "valence_top_at": "zone-boundary point k = (0, 1, 0)", "conduction_bottom_at": "Γ", "least_direct_gap_eV": 1.46, "least_direct_gap_at": "Γ", "sizes_of_the_largest_moments_within_atomic_spheres_μB": {"Fe": 4.01}}, "structure": {"cell": {"a": 8.418, "b": 8.381, "c": 13.321, "beta": 108.99}, "sites": [["Mg", "8f", 0.0819, 0.2487, 0.1672], ["Fe", "4a", 0, 0, 0], ["Fe", "4c", 0.25, 0.25, 0], ["Fe", "4e", 0, 0.8727, 0.25], ["Fe", "8f", 0.1713, 0.4963, 0.3344], ["Fe", "8f", 0.1629, 0.3738, 0.5851], ["O", "8f", 0.0116, 0.243, 0.0024], ["O", "8f", 0.0771, 0.4971, 0.1733], ["O", "8f", 0.0936, 0.0028, 0.1685], ["O", "8f", 0.1622, 0.26, 0.332], ["O", "8f", 0.1744, 0.259, 0.8401], ["O", "8f", 0.2569, 0.0075, 0.0033]], "relaxed_in": "r²SCAN+U (U = 2.5 eV on Fe)", "starting_structure": "a calculated one from the Materials Project"}, "ground_state": {"method": "r²SCAN+U", "program": "dft", "energy_above_hull_meV_per_atom": 0, "band_gap_eV": 1.0, "magnetic_order": "ferrimagnetic"}, "notes_on_the_results": {"notes": ["Both edges belong to the minority spin."]}, "run_times": {"this_property": ["HSE06 single point with band energies, 2 runs (42 atoms, 30 k-points, bands at 5 k-points, spin-polarised): 4.3 to 8.1 min each on 32 vCPUs (Intel Xeon).", "PBEsol+U single point, 2 runs (42 atoms, 9 k-points, spin-polarised): 19 to 28 s each on 4 vCPUs (Intel Xeon).", "PBEsol+U search for the lowest filling of the orbitals (42 atoms, 9 k-points, spin-polarised, light settings): 96 s on 16 vCPUs (Intel Xeon).", "Together these used 7.1 vCPU-hours."]}}